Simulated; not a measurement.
{"formula": "C11H18N8O3", "space_group": "Pmn2_1", "property": "relaxed structure and formation energy", "method": {"name": "r²SCAN+rVV10", "program": "dft", "known_error": "On molecular and organic crystals with hydrogen in our tests, none with a Hubbard U, it put 14 formation energies 0.1 eV per atom below their measured enthalpies, and made volumes 5% too small, on average. Its competing phases and elements may have used any of our builds. Put on one zero, their energies agreed within 0.13 meV per atom in nine of ten, but about one magnetic run in fifty ended in another state."}, "notes": ["The hull is built from a list of measured and predicted phases of these elements, in the same method. Most of those were relaxed by a learned potential and then loosely by DFT, which in a few left the potential's cell as it was.", "The formation energy leaves out zero-point energy, which matters with so much hydrogen, and in our tests those of compounds rich in N–H bonds lay 0.06 to 0.19 eV per atom below their measured enthalpies.", "The cohesive energy is relative to free atoms, and not to free molecules.", "An organic compound can lie far above the hull and still keep, since its bonds change only over high barriers.", "The groups are judged by their atoms' distances, and leave out bonds to metals.", "A label such as C1 counts that element's sites, in the structure's order.", "The formation energy is relative to graphite, H₂ molecules, O₂ molecules and N₂ molecules.", "Our list of phases has no other structure of this formula, so none was compared.", "In a crystal of molecules, the gap in r²SCAN+rVV10 was typically 35 to 45% narrower than by G₀W₀ in our tests."], "values": {"formation_energy_eV_per_atom": -0.332, "energy_above_hull_meV_per_atom": 86, "cohesive_energy_eV_per_atom": 4.68, "band_gap_eV": 3.85, "gap_is_direct": true, "least_direct_gap_eV": 3.85, "density_g_per_cm3": 1.43, "volume_Å3_per_atom": 9.03, "magnetic_order": "none", "covalent_groups_of_non_metals_per_formula_unit": {"C8H12N2O3": 1, "C3H6N6": 1}, "dimensions_of_bonding": 0, "is_polar": true, "nearest_neighbours_Å": {"H–N": 1.01, "C–H": 1.09, "C–O": 1.22, "C–N": 1.34, "C–C": 1.51}, "neighbours": {"C1": "4 C (2 at 1.51, 1 at 1.54 and 1 at 1.56 Å)", "C2 and C7": "2 H at 1.09 Å (107 to 108° apart) and 2 C at 1.52 to 1.56 Å (C–C–C 115 to 117°)", "C3 and C6": "3 H at 1.09 Å and 1 C at 1.52 Å", "C4": "1 O at 1.23 Å and 2 N at 1.37 Å", "C5 and C8": "3 N at 1.34 to 1.35 Å", "C9": "1 O at 1.22 Å, 1 N at 1.37 Å and 1 C at 1.51 Å", "H1, H2, H4, H5, H6 and H7": "1 C at 1.09 Å", "H3 and H8": "1 N at 1.02 Å, facing 1 O at 1.89 to 1.93 Å (N–H···O 167 to 175°)", "H9": "1 N at 1.04 Å, facing 1 N at 1.85 Å (N–H···N 172°)", "H10": "1 N at 1.01 Å, facing 1 N at 2.21 Å (N–H···N 147°)", "O1 and O2": "1 C at 1.22 to 1.23 Å", "N1 and N4": "2 C at 1.34 to 1.35 Å (115° apart)", "N2 and N5": "2 H at 1.01 to 1.02 Å (116 to 119° apart) and 1 C at 1.34 Å", "N3": "1 H at 1.04 Å and 2 C at 1.37 Å (C–N–C 125°)"}, "lowest_mixture_of_other_formulas": [{"formula": "NH4CH2O2N", "space_group": "Ibam", "share_of_atoms": 0.412, "formation_energy_eV_per_atom": -0.731, "structure_is_from": "the Materials Project"}, {"formula": "NH3", "space_group": "P2_13", "share_of_atoms": 0.2, "formation_energy_eV_per_atom": -0.365, "structure_is_from": "the Materials Project"}, {"formula": "C", "share_of_atoms": 0.2}, {"formula": "C3H6N6", "space_group": "P2_1/c", "share_of_atoms": 0.188, "formation_energy_eV_per_atom": -0.23}], "energy_above_that_mixture_meV_per_atom": 86}, "structure": {"cell": {"a": 9.45, "b": 8.804, "c": 8.684}, "sites": [["C", "2a", 0, 0.0544, 0], ["C", "2a", 0, 0.0529, 0.1773], ["C", "2a", 0, 0.2087, 0.2529], ["C", "2a", 0, 0.2701, 0.7494], ["C", "2a", 0, 0.6542, 0.2763], ["C", "2a", 0, 0.8599, 0.771], ["C", "2a", 0, 0.8859, 0.9438], ["C", "4b", 0.1193, 0.5533, 0.0726], ["C", "4b", 0.134, 0.1259, 0.9388], ["H", "2a", 0, 0.1968, 0.3779], ["H", "2a", 0, 0.7376, 0.749], ["H", "4b", 0.0913, 0.7707, 0.451], ["H", "4b", 0.0938, 0.9073, 0.7156], ["H", "4b", 0.0931, -0.0113, 0.2136], ["H", "4b", 0.0939, 0.2741, 0.221], ["H", "4b", 0.0936, 0.8345, 0.9961], ["H", "4b", 0.1654, 0.443, 0.5535], ["H", "4b", 0.2162, 0.2675, 0.7697], ["H", "4b", 0.245, 0.4821, 0.8955], ["O", "2a", 0, 0.3595, 0.6411], ["O", "4b", 0.2497, 0.0982, 0.9949], ["N", "2a", 0, 0.515, 0.999], ["N", "2a", 0, 0.7215, 0.4144], ["N", "4b", 0.1236, 0.2178, 0.8119], ["N", "4b", 0.1261, 0.622, 0.2119], ["N", "4b", 0.2426, 0.5221, 1.0044]], "relaxed_in": "r²SCAN+rVV10", "before_relaxation": {"source": "a measured one from the Crystallography Open Database", "space_group": "Pmn2_1", "cell": {"a": 9.529, "b": 9.119, "c": 8.667}, "sites": [["C", "2a", 0, 0.061, 0], ["C", "2a", 0, 0.0646, 0.1785], ["C", "2a", 0, 0.2185, 0.2478], ["C", "2a", 0, 0.272, 0.7499], ["C", "2a", 0, 0.658, 0.2722], ["C", "2a", 0, 0.8707, 0.7737], ["C", "2a", 0, 0.897, 0.9473], ["C", "4b", 0.1185, 0.5606, 0.0682], ["C", "4b", 0.1334, 0.1302, 0.9376], ["H", "2a", 0, 0.2108, 0.3718], ["H", "2a", 0, 0.7544, 0.7521], ["H", "4b", 0.0908, 0.767, 0.4501], ["H", "4b", 0.0914, 0.916, 0.7182], ["H", "4b", 0.0921, 0.0071, 0.2227], ["H", "4b", 0.0929, 0.2774, 0.2137], ["H", "4b", 0.0976, 0.8526, 0.9939], ["H", "4b", 0.1677, 0.44, 0.5491], ["H", "4b", 0.2127, 0.2705, 0.7767], ["H", "4b", 0.2364, 0.4819, 0.8942], ["O", "2a", 0, 0.3568, 0.6398], ["O", "4b", 0.2479, 0.1011, 0.9924], ["N", "2a", 0, 0.524, 0.9932], ["N", "2a", 0, 0.7235, 0.4107], ["N", "4b", 0.1227, 0.2216, 0.8125], ["N", "4b", 0.1255, 0.6267, 0.2079], ["N", "4b", 0.2408, 0.5293, 0.9995]]}}, "measured": ["Measured at 110 K: a = 9.529 Å, b = 9.119 Å and c = 8.667 Å (Gryl et al., The Journal of Physical Chemistry C, 2015; COD 1518454). The relaxed volume is 4.1% smaller. In the measured cell, the relaxed fractional coordinates put every atom but H within 0.12 Å of its measured place, and every H within 0.20 Å. A measured place of H is often rough, above all where it was found with X-rays, which hardly see H and put it too near the atom that it is bonded to."], "notes_on_the_results": {"notes": ["DFT reaches this structure both by itself and after a learned potential has taken the relaxation's first steps. No distortion of lower symmetry was looked for, except any that an order of spins or orbitals brings, so the crystal may be unstable against one.", "The strongest bonds, judged by their lengths, form separate C₈H₁₂O₃N₂ and C₃H₆N₆ groups, and the shortest contact between those is H–N at 1.85 Å. Between atoms other than H it is N–N at 2.89 Å.", "No moments survive from a start with parallel spins.", "The band gap is direct, at the zone-boundary point k = (0, 0.5, 0). The valence bands are as high at Γ, to within 0.01 eV. Here k is in the reciprocal axes of the conventional cell."]}, "run_times": {"relaxation_and_ground_state": ["The learned potential PET-MAD, first guess at the structure, which DFT may not use (80 atoms): 32 s on 4 vCPUs (Intel Xeon).", "r²SCAN+rVV10 single point, 2 runs (80 atoms, 3×3×3 k-mesh, spin-polarised): 32 s each on 16 vCPUs (Intel Xeon).", "r²SCAN+rVV10 relaxation, 4 runs (80 atoms): from 37 s (54 k-points, 2 steps) to 69 s (3×3×3 k-mesh, 12 steps) on 16 vCPUs (Intel Xeon), summing to 3.1 min.", "r²SCAN+rVV10 single point with band energies, 2 runs (80 atoms, 3×3×3 k-mesh): 49 s (bands at 8 k-points) and 56 s (bands at 43 k-points) on 16 vCPUs (Intel Xeon).", "Together these used 97 vCPU-minutes."]}}